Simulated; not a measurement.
{"film": "amorphous Ga–Zn oxide (Ga:Zn = 1:2)", "defect": "one added H", "method": "Plane-wave PAW DFT in VASP 6.6.1, with the potentials In_d, Ga_d_GW, Zn, O and H, at 450 eV, in a periodic amorphous cell of about 72 metal atoms, made self-consistent at the one k-point (¼, ¼, ¼). Each run begins with a rough one in PBEsol, which in a charged cell gives a BRMIX warning, as it starts from neutral atoms. Every run is a single point at a structure that r²SCAN relaxed in our DFT code, in a cell that a learned potential had quenched. A defect's structure is a minimum from a search about one site. It needn't be the lowest there, nor its charge the stable one. The cell has one defect for about 100 O, and a uniform background cancels any charge. Its O are matched to the perfect film's by the least movement, which also names any vacant site, and a distance from the defect is from the nearest of that site and its H. r²SCAN and LAK are meta-GGAs, and HSE06 is a screened hybrid. A shift is a core electron's binding energy, as XPS sees it, less its element's mean in the perfect cell. An initial-state shift has no hole, and is that of the depth of r²SCAN's 1s level, for the metals too. A shift with the hole comes from the cost in total energy of taking an electron from one atom's O 1s, In 3d, Ga 2p or Zn 2p shell and out of the cell, while the valence electrons relax, without spin, and the atoms and the other core electrons are held. That cost less the 1s level's depth is set against its mean over eight O, or two atoms of that metal, drawn at random from the perfect cell, and the difference is added to the initial-state shift. A defect's cell is aligned with the perfect one on the levels of the half of the atoms that lie furthest from the defect. The atoms described are any hydroxyl's O, the nearest metal to any H on metal and, where electrons are trapped, the nearby metal or pair of metals whose spheres gain most s electrons in r²SCAN. Beside an H, those must also match the metals that hold the electrons in our DFT code. If that leaves no O or no metal, the most changed one is added, which is that within 4 Å whose 1s level the defect moves most, up or down. In, Ga and Zn count as bonded to O within 2.65, 2.35 and 2.5 Å, and to H within 2.45, 2.2 and 2.25, and H to O within 1.3.", "film's_making": "The film is modelled by 7 cubic, periodic and stoichiometric cells of 156 atoms, with no surface and no hydrogen of their own. A learned potential cooled each from a melt, at 30 K/ps from 1,900 to 700 K, at no pressure. Most compositions were cooled more slowly, but those like this one then tend to crystallise. 1 more of this film's cells was dropped for beginning to crystallise. r²SCAN relaxed the cells to zero pressure, though a cube keeps a shear stress of about 1 GPa, and aged them: it put a vacancy (neutral, and +2) or a proton at each O, or a hydride beside each metal atom, relaxed, undid that and relaxed again, and kept any form that was over 0.04 eV lower with no O–O or metal–metal bond. A wider search can still find lower ones. A sputtered or ALD film isn't made so, and its structure may differ.", "known_errors": "An initial-state shift can have the wrong sign beside a defect: in our first 450 or so defects, r²SCAN's hole added 0.4 to 1.0 eV at a hydroxyl, and took 0.3 to 1.0 eV from a metal with trapped electrons, 0.2 ± 0.1 from a hydride's metal and 0.1 ± 0.2 from an O beside a vacancy. Beside a charged defect that was alone, with no free carriers, the shifts would be roughly 0.2 eV higher for each positive charge and lower for each negative one, which can be 100% of them, and that isn't added. The few drawn atoms leave the zero of the shifts with a hole unsure by about 0.04 eV, or 8% of a shift of 0.5 eV. In five defects' cells, a cutoff of 600 eV or four k-points moved r²SCAN's shifts by at most 0.01 eV, or 2% of their mean size. Between gases, such shifts were within about 5% of those of PySCF with all electrons, though each metal had only two or three gases. No larger cell was tried, and no second code has repeated a film.", "lab_check": "Against hydroxyls' measured O 1s shifts in eight crystalline hydroxides and oxyhydroxides, r²SCAN's were 14% (0.16 eV) off on average, mostly too small, which passes our bar of 25%. LAK's and HSE06's were 12% off. In amorphous InGaZnO₄, ZnGa₂O₄ and ZnAl₂O₄, seven separations of O 1s from a metal's line, less the same in that metal's own oxide, were 92% (0.23 eV) off in r²SCAN, which misses that bar, though the sources themselves scatter by 0.1 to 0.3 eV. The shifts of metal–metal bonds in GaSe and InSe had the right sign and were 33% too small, but are too few for a test. No shift at a vacancy or a hydride was checked.", "series": "XPS shifts: added H atoms in amorphous Ga–Zn oxide (Ga:Zn = 1:2)", "cell": {"name": "cell 2, site 108", "atoms_with_no_defect": "Ga24 Zn48 O84", "side_Å": 12.45, "film's_density_g/cm³": 5.14}, "charge": "+1", "hydrogen_is": "a hydroxyl", "atoms_within_4_Å_of_the_defect_or_described_below,_by_their_numbers_in_this_cell,_xyz_in_Å": "H 156: 0.00 0.00 0.00; O 88: -0.03 0.55 -0.81; O 91: 0.18 -0.38 1.96; Zn 34: 1.15 2.02 -0.18; Ga 8: -1.45 -0.20 -1.94; Ga 1: -1.64 -0.53 2.20; O 133: 2.51 0.81 0.95; O 97: 1.80 -2.15 0.45; O 124: -0.46 -1.66 -2.40; Zn 33: 1.32 -0.97 -2.50; O 82: -2.34 1.09 1.62; Zn 54: 1.30 1.07 2.63; Ga 9: 1.14 -1.94 2.19; O 121: 0.57 2.67 1.61; O 78: -2.27 -1.93 1.18; Ga 22: 3.14 -0.87 0.33; O 150: -3.05 -0.43 -1.14; O 108: 3.06 -0.60 -1.56; Zn 35: -3.33 1.19 -0.09; Zn 57: -1.24 2.67 2.21; O 86: -1.64 0.92 -3.38; O 118: -2.66 2.71 -1.22", "about_this_form": ["A wider search in r²SCAN has since found a lower form at this site and charge.", "The film doesn't go back once this defect is undone, so its changes include a lasting rearrangement."], "atoms": [{"line": "O 1s of atom 88", "is": "a hydroxyl's O", "neighbours_(and_how_many_O_each_metal_has)": "Ga at 1.97 Å (4 O), Zn at 1.98 Å (4 O); H at 0.979 Å", "from_the_defect_Å": 0.98, "in_the_perfect_film": "Ga at 1.86 Å (4 O), Zn at 1.88 Å (4 O), Zn at 2.00 Å (4 O)", "moved_from_there_Å": 0.54, "initial-state_shift_in_r²SCAN_eV": 0.79, "of_which_the_change_from_the_perfect_film_eV": 1.47, "shift_with_the_hole_eV": {"r²SCAN": 1.53, "LAK": 1.69, "HSE06": 1.57}}, {"line": "Ga 2p of atom 9", "is": "the most changed metal within 4 Å", "neighbours": "O at 1.80, 1.85, 1.85 and 1.87 Å; nearest metal Ga at 2.93 Å", "from_the_defect_Å": 3.14, "in_the_perfect_film": "O at 1.80, 1.81, 1.84 and 1.90 Å; nearest metal Zn at 3.00 Å", "moved_from_there_Å": 0.11, "initial-state_shift_in_r²SCAN_eV": -0.06, "of_which_the_change_from_the_perfect_film_eV": 0.41, "shift_with_the_hole_eV": {"r²SCAN": -0.04, "LAK": -0.01, "HSE06": -0.02}}], "other_atoms_within_4_Å": {"columns": "the atom (and its neighbours), its distance from the defect in Å, its initial-state shift in r²SCAN, and the change in that from the perfect film, in eV", "rows": ["O 91 (Ga2Zn) 2.01 0.11 0.28", "Zn 34 (4 O) 2.33 0.40 0.37", "Ga 8 (4 O) 2.43 -0.30 0.33", "Ga 1 (4 O) 2.80 -0.26 0.09", "O 133 (Ga2Zn2) 2.80 0.68 0.04", "O 97 (Ga3) 2.84 0.59 0.20", "O 124 (GaZn2) 2.95 -0.43 0.17", "Zn 33 (4 O) 2.99 0.34 0.39", "O 82 (GaZn3) 3.05 -0.06 0.04", "Zn 54 (4 O) 3.13 0.20 0.01", "O 121 (Zn4) 3.17 0.26 -0.05", "O 78 (GaZn3) 3.21 -0.36 0.08", "Ga 22 (4 O) 3.27 0.27 0.03", "O 150 (GaZn2) 3.28 -0.41 0.03", "O 108 (Ga2Zn2) 3.49 0.76 -0.14", "Zn 35 (4 O) 3.54 -0.34 -0.02", "Zn 57 (4 O) 3.69 -0.02 0.01", "O 86 (GaZn3) 3.86 -0.07 0.07", "O 118 (GaZn2) 3.99 -0.01 0.03"]}, "initial-state_shifts_in_r²SCAN_of_the_cell's_83_O_other_than_a_hydroxyl's": {"mean_change_from_the_perfect_film_of_the_11_within_4_Å_eV": 0.07, "greatest_eV": {"here": 0.85, "at_the_same_sites_in_the_perfect_film": 0.9}, "number_over_+0.8_eV": {"here": 1, "at_the_same_sites_in_the_perfect_film": 3}}, "rough_addition_to_the_shifts_beside_the_defect_if_it_were_alone,_with_no_background_or_free_carriers,_as_a_point_charge_in_the_film's_calculated_static_permittivity_eV": 0.25, "mean_seconds_for_one_hole_on_16_vCPUs,_with_the_last_two_starting_from_r²SCAN's_orbitals": {"the start in PBEsol": 167, "r²SCAN": 208, "LAK": 248, "HSE06": 1820}, "run_times": ["r²SCAN ground state, with core levels and field gradients, in VASP, 2 runs (156 to 157 atoms): 432 to 499 s each on 16 vCPUs (AMD EPYC, Intel Xeon).", "single points with a core hole in r²SCAN, then LAK, then HSE06, in VASP, 2 runs (157 atoms): 1,783 to 3,107 s each on 16 vCPUs (AMD EPYC, Intel Xeon).", "LAK ground state, with core levels and field gradients, in VASP (157 atoms): 701 s on 16 vCPUs (AMD EPYC).", "HSE06 ground state, with core levels and field gradients, in VASP (157 atoms): 2,697 s on 16 vCPUs (Intel Xeon)."]}